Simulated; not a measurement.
{"formula": "ZnGeF4", "space_group": "C2/c", "property": "lattice thermal conductivity", "of": {"temperature_K": 600}, "method": {"name": "the phonons' Boltzmann equation by relaxation times, with three-phonon and isotope scattering, and wave-like tunnelling between branches, on forces from r²SCAN+rVV10", "program": "The DFT code and phono3py 4.13, with our own scripts for the force constants", "known_error": "In our tests near 300 K, some in PBEsol, crystals that were too anharmonic for this method or had imaginary modes came out at 0.3 to 4 times the measured value."}, "notes": ["The crystal is taken as perfectly ordered, and any mixing of its elements on one kind of site, as in a solid solution, would usually lower the conductivity, and greatly if their masses differ widely.", "An element's sites are numbered in the order in which the structure lists them.", "Wavevectors q are in the reciprocal axes of the conventional cell.", "The remaining notes are on the crystal's structure and ground state.", "The gap of a halide in r²SCAN+rVV10 is typically 25 to 35% too narrow, by our tests."], "caution": "Some of these results are doubtful; see the notes after them.", "structure": {"cell": {"a": 6.722, "b": 13.923, "c": 4.52, "beta": 129.4}, "sites": [["Zn", "4e", 0, 0.1885, 0.25], ["Ge", "4e", 0, 0.5921, 0.25], ["F", "8f", 0.1464, 0.3041, 0.6452], ["F", "8f", 0.181, 0.1085, 0.6918]], "relaxed_in": "r²SCAN+rVV10", "starting_structure": "a calculated one from the Alexandria database"}, "values": {"conductivity_W_per_m_K": null}, "ground_state": {"method": "r²SCAN+rVV10", "program": "dft", "energy_above_hull_meV_per_atom": 136, "magnetic_order": "none"}, "notes_on_the_results": {"notes": ["The conductivity isn't settled, since the fitted force constants give imaginary phonons, among them one of 3i cm⁻¹ at q = (0, 1/3, 0) (in the Brillouin zone of C2/c), with 36% of its kinetic energy on F (18% on F2 and 18% on F1), 34% on Ge and 30% on Zn, which may be the fit's error or a real instability.", "With the imaginary modes simply left out, phono3py gives 1.4 W/(m K) at 600 K, as a mean over directions, with principal values from 0.66 to 1.9. That is by relaxation times and tunnelling, and without four-phonon scattering. It may be far off, and counts as no value. In our test in DFT, five real crystals with modes of up to 110i cm⁻¹ came out at 0.3 to 1.9 times their measured conductivities.", "In its harmonic spectrum, by frozen waves, a mode at Γ or on the zone's boundary is too soft, beside the calculation's noise, to be sure of its frequency or that it's real."]}, "run_times": {"this_property": ["Drawing of randomly displaced supercells: 2 s on 4 vCPUs (AMD EPYC).", "r²SCAN+rVV10 single point, 98 runs: from 5 s (48 atoms, 6 k-points) to 18 s (60 atoms, 6 k-points) on 16 vCPUs, summing to 14 min.", "r²SCAN+rVV10 single point, 24 runs: from 9 s (36 atoms, 2×2×2 k-mesh) to 16 s (36 atoms, 9 k-points) on 4 vCPUs, summing to 5.0 min.", "r²SCAN DFPT permittivity and Born charges with their ground state (12 atoms, 60 k-points, further k-points of its own for the field's response): 11 s on 16 vCPUs (AMD EPYC).", "phono3py, harmonic phonons, after a fit of force constants to given forces (12 atoms, 702 q-points): 78 s on 16 vCPUs (AMD EPYC).", "phono3py, phonon Boltzmann transport by relaxation times with three-phonon scattering, after a fit of force constants to given forces (12 atoms, 702 q-points): 3.6 min on 16 vCPUs (Intel Xeon).", "Together these used 5.4 vCPU-hours."]}}